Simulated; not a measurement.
{"formula": "Ba8Y4CuW3O24", "space_group": "I4/mmm", "property": "band gap", "method": {"name": "HSE06, without phonons or spin–orbit coupling, but for the values that name the coupling", "program": "dft", "known_error": "In our tests on nine magnetic oxides of copper, HSE06's gap was always wider than the measured one, by 1.4 eV on average."}, "notes": ["That is with the moments along c, and is only an estimate, since a magnet's band edges may be other states in the two methods.", "The remaining notes are on the crystal's structure and ground state.", "r²SCAN binds monovalent Cu in oxides too weakly against divalent Cu and the metal, by about 0.1 eV for each Cu atom in our test against measurement. So it makes Cu₂O unstable against CuO and Cu, though the real one is stable.", "r²SCAN can choose the wrong magnetic order, or give one to a crystal that really has none."], "structure": {"cell": {"a": 8.372, "c": 17.082}, "sites": [["Ba", "16m", 0.2319, 0.2319, 0.1183], ["Y", "4c", 0, 0.5, 0], ["Y", "4e", 0, 0, 0.2579], ["Cu", "2a", 0, 0, 0], ["W", "2b", 0, 0, 0.5], ["W", "4d", 0, 0.5, 0.25], ["O", "4e", 0, 0, 0.1352], ["O", "4e", 0, 0, 0.3888], ["O", "8g", 0, 0.5, 0.1355], ["O", "8i", 0.2424, 0, 0], ["O", "8j", 0.2692, 0.5, 0], ["O", "16n", 0, 0.2712, 0.2537]], "relaxed_in": "r²SCAN", "starting_structure": "a calculated one from the Materials Project"}, "values": {"band_gap_eV": 2.35, "gap_type": null, "least_direct_gap_eV": null, "band_gap_with_spin_orbit_eV": 2.32, "sizes_of_the_largest_moments_within_atomic_spheres_μB": {"Cu": 0.76}}, "ground_state": {"method": "r²SCAN", "program": "dft", "energy_above_hull_meV_per_atom": 23, "band_gap_eV": 0.66, "band_gap_with_spin_orbit_eV": 0.63, "magnetic_order": "antiferromagnetic"}, "notes_on_the_results": {"notes": ["Whether the gap is direct is left open, since the calculated cell, of 80 atoms, is nearly 8 copies of a smaller one, whose bands it folds together.", "The gap with spin–orbit coupling is HSE06's, less the 0.03 eV that the coupling takes from the gap in r²SCAN on this structure."]}, "run_times": {"this_property": ["HSE06 single point with band energies (80 atoms, 4 k-points, bands at 3 k-points, spin-polarised): 2.3 min on 32 vCPUs (AMD EPYC)."]}}